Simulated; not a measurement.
{"formula": "Sc2HfRu3Si3", "space_group": "Amm2", "property": "magnetic moments under pressure", "method": {"name": "r²SCAN, from cells of slightly less and more volume with the shape and atoms relaxed, at 0 K", "program": "dft", "known_error": "In our tests of r²SCAN on three strongly magnetic metals, the net moment's fall with pressure was within 12% of the measured one in two of them, but three times too small in YFe₂, and in 29 crystals whose d ln m/d ln V was 1 or more, another meta-GGA found no magnetic order in half, and typically differed by a factor of two in the rest."}, "notes": ["The values leave out spin–orbit coupling."], "caution": "The crystal's structure or ground state is in some doubt; see the notes after the results.", "values": {"log_moment_slope_with_log_volume": 4.81, "hydrostatic_bulk_modulus_GPa": 179}, "structure": {"cell": {"a": 3.446, "b": 11.783, "c": 6.831}, "sites": [["Sc", "4d", 0, 0.2025, 0], ["Hf", "2a", 0, 0, 0.3895], ["Ru", "2b", 0.5, 0, 0.0462], ["Ru", "4e", 0.5, 0.1234, 0.6695], ["Si", "2a", 0, 0, 0.7966], ["Si", "4e", 0.5, 0.168, 0.296]], "relaxed_in": "r²SCAN", "starting_structure": "a calculated one from the Open Quantum Materials Database"}, "ground_state": {"method": "r²SCAN", "program": "dft", "energy_above_hull_meV_per_atom": 3, "magnetic_order": "ferrimagnetic", "kind_of_order_is_decided_in_this_method": false}, "notes_on_the_results": {"notes": ["With 2% less and more volume (steps of 0.02 in ln V), and the shape and atoms relaxed, in the same magnetic order, the pressure changes by +3.73 and −3.41 GPa, which is a bulk modulus of 179 GPa. Each 1% of volume changes a by 0.48%, b by 0.27% and c by 0.25%.", "The integral of the spin density's size, which is 0.07 μB per atom, changes by −9.35% when squeezed and by +9.91% when stretched, so d ln m/d ln V is 4.81. The net moment changes by −0.021 and +0.022 μB per formula unit.", "The remaining notes are on the crystal's structure and ground state.", "DFT often gives a metal weak moments that the real one lacks, so this one's may not be real."]}, "run_times": {"this_property": ["r²SCAN relaxation in a fixed cell, 6 runs (9 atoms, 600 k-points, spin-polarised): from 25 s (1 step) to 70 s (5 steps) on 16 vCPUs (AMD EPYC), summing to 5.0 min."]}}